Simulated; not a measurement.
{"formula": "Rb2NpPuS4", "space_group": "P2/m", "property": "orbital make-up of the electronic states", "method": {"name": "r²SCAN+rVV10, with Löwdin's projections of the states", "program": "our DFT code", "known_error": "In our tests on 61 crystals, our DFT code and VASP agreed within 0.05 eV on a centre and 1 point on a share nine times in ten, but another choice of orbitals often changes a share by 10 to 60% of itself, and typically moves a centre by 0.1 eV, or by 0.3 for an early metal's d and 0.7 for a metal's p."}, "notes": ["Our DFT code projects the states on free atoms' orbitals, made orthogonal by Löwdin's method, and our own script averages over energy, so counts and shares are approximate.", "A shell's centre is the mean energy of the middle 80% of its filled states, over all its element's atoms, and its marks are the means around their 10% and 90% points. Its count includes its share of the bonds, so a formally empty shell has one too.", "Energies are from the valence-band top, and states are counted down to −12 eV, or −17 for Rb 4p, Np 6d, Pu 6d and S 3p. A shell may have gaps between its marks, so its centre is a mean and needn't be a level. Weight in a distant band can pull a mark far out, and the centre too.", "In reality the 5f states of Np and Pu are much changed by spin–orbit coupling and by correlation, which are left out, so their figures are only a rough guide.", "The shares of the highest filled and the lowest empty state are means over any states that are degenerate with them. Those within 0.3 eV can differ, since a flatter band nearby can outweigh that state.", "The rest of the states lies in shells that aren't named, such as most elements' outer s, or in no orbital, as between the atoms. Most metals' empty p shells aren't projected on, so their neighbours' counts and shares take in part of that weight.", "The d shells of Np and Pu are wide enough to take in part of the neighbours' states, so their weight in the filled states can be too high.", "These states are calculated without spin–orbit coupling, which would split Rb 4p.", "The remaining notes are on the crystal's structure and ground state.", "A partly filled 5f shell has several states in r²SCAN, and a calculation can end in one that is up to 0.1 eV per atom above the lowest, with another gap and another ranking of the magnetic orders.", "The ground state's moments on neptunium and plutonium are the spins alone, without the orbital moments that spin–orbit coupling brings. The real moments on neptunium and plutonium, and their order, may be quite different, or they may vanish.", "r²SCAN puts the filled 5f levels of neptunium and plutonium too high and the empty ones too low, so the real gap may be much wider than r²SCAN's.", "The ground state's two gaps alone don't show whether spin–orbit coupling has inverted the bands.", "With spin–orbit coupling a gap in r²SCAN+rVV10 is usually too narrow, unless the bands are inverted, so it needn't be nearer the real one than the gap without.", "r²SCAN+rVV10 can choose the wrong magnetic order, or give one to a crystal that really has none."], "caution": "The crystal's structure or ground state is in some doubt; see the notes after the results.", "structure": {"cell": {"a": 7.187, "b": 4.18, "c": 7.959, "beta": 107.64}, "sites": [["Rb", "1a", 0, 0, 0], ["Rb", "1e", 0.5, 0.5, 0], ["Np", "1f", 0, 0.5, 0.5], ["Pu", "1g", 0.5, 0, 0.5], ["S", "2m", 0.2326, 0, 0.6965], ["S", "2n", 0.2683, 0.5, 0.3042]], "relaxed_in": "r²SCAN+rVV10", "starting_structure": "a calculated one from the Alexandria database"}, "values": {"filled_shells": {"Rb 4p": {"electrons_per_atom": 6.0, "centre_eV": -11.97, "lower_mark_eV": -12.6, "upper_mark_eV": -11.7}, "Np 6d": {"electrons_per_atom": 1.9, "centre_eV": null, "lower_mark_eV": null, "upper_mark_eV": -2.7}, "Np 5f": {"electrons_per_atom": 4.2, "centre_eV": -0.74, "lower_mark_eV": -2.3, "upper_mark_eV": -0.4}, "Pu 6d": {"electrons_per_atom": 2.0, "centre_eV": null, "lower_mark_eV": null, "upper_mark_eV": -2.6}, "Pu 5f": {"electrons_per_atom": 5.3, "centre_eV": -1.06, "lower_mark_eV": -2.5, "upper_mark_eV": -0.5}, "S 3p": {"electrons_per_atom": 4.8, "centre_eV": -3.27, "lower_mark_eV": -4.3, "upper_mark_eV": -2.5}}, "shares_within_0.3_eV_of_the_valence_band_top_percent": {"Np 5f": 69, "S 3p": 14, "Pu 5f": 12, "Np 6d": 2, "Pu 6d": 2, "the rest": 2}, "shares_within_0.3_eV_of_the_conduction_band_bottom_percent": {"Pu 5f": 86, "Np 6d": 4, "S 3p": 4, "Np 5f": 2, "Pu 6d": 1, "the rest": 2}, "shares_of_the_highest_filled_state_percent": {"Np 5f": 73, "S 3p": 21, "Pu 5f": 5, "the rest": 1}, "shares_of_the_lowest_empty_state_percent": {"Pu 5f": 96, "Np 6d": 3, "the rest": 1}, "other_spins_edge_below_the_valence_band_top_eV": 2.28, "other_spins_edge_above_the_conduction_band_bottom_eV": 0.8, "top_and_bottom_have_opposite_spins": false}, "ground_state": {"method": "r²SCAN+rVV10", "program": "our DFT code", "energy_above_hull_meV_per_atom": 0, "magnetic_order": "ferromagnetic", "kind_of_order_is_decided_in_this_method": false}, "notes_on_the_results": {"notes": ["Part of Np 6d lies far down, among the s bands, which pull its lower mark down to −13.1 eV, and can pull its centre too, which comes out at −4.90 eV, so neither is given as a value.", "Part of Pu 6d lies far down, among the s bands, which pull its lower mark down to −13.1 eV, and can pull its centre too, which comes out at −5.33 eV, so neither is given as a value.", "The highest energy at which Rb 4p holds most of the states is −11.44 eV, and the next band begins 6.40 eV above that.", "The remaining notes are on the crystal's structure and ground state.", "The magnetic order is undecided, since the lowest states are too close to rank with confidence."]}, "run_times": {"this_property": ["Our DFT code, r²SCAN+rVV10 single point with density of states (8 atoms, 140 k-points, 832-point k-mesh for the density of states, spin-polarised): 2.6 min on 16 vCPUs (Intel Xeon)."]}}